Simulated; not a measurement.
{"formula": "La2PdAl2", "space_group": "C2/m", "property": "optical response and colour of a metal", "method": {"name": "r²SCAN", "program": "dft", "known_error": "In our tests on 21 metals, its reflectance near 633 nm missed the measured one by 4 percentage points in the median, but by 19 to 28 in copper, TiN and AuAl₂, and in an earlier test by 38 in VN."}, "notes": ["The spectrum is that of independent particles, without local fields or spin–orbit coupling. The free electrons' damping isn't calculated, but taken as 0.1 eV. The transitions between bands are smeared by 0.1 eV, and their lifetimes, which would smooth peaks and dips, are left out.", "A reflectance is a flat surface's at normal incidence, and the colour is that of its mirror reflection in daylight. They and ε are means over polarisations. The film is free-standing and has that mean ε, and the sunlight is AM1.5G. The sphere is far smaller than the wavelength, and a value for a range is a mean over photon energy.", "r²SCAN misplaces the f levels of La, so the transitions from or to them are unreliable.", "The lowest plasmon is taken as the first energy at which ε₁ rises through zero with an ε₂ under 2, or under 5 if that zero is sharp. The strongest peak of energy loss can lie far higher. Over 8 eV ε₁ often grazes zero, so the plasmon can be many eV wide, and another zero could have counted. Its energy hasn't been tested against measurement."], "values": {"unscreened_plasma_energy_of_free_electrons_eV": 2.61, "least_unscreened_plasma_energy_over_polarisations_eV": 2.18, "polarisation_of_plasmon_and_onset": "in the direction in which the crystal conducts best", "lowest_plasmon_eV": 12.23, "interband_onset_eV": null, "reflectance_percent": {"450 nm": 59, "550 nm": 59, "633 nm": 58, "650 nm": 57}, "permittivity_at_633_nm": {"ε1": -2.9, "ε2": 22}, "interband_ε2": {"0.5 eV": 69, "0.75 eV": 57, "1 eV": 41, "1.25 eV": 32, "1.5 eV": 26, "2 eV": 22, "3 eV": 9.2, "5 eV": 7.2}, "plasmonic_quality_−ε1/ε2_at_633_nm": 0.13, "colour_CIELAB": {"L*": 81, "a*": -1, "b*": 1, "C*": 1}, "sunlight_absorbed_by_an_opaque_piece_percent": 39, "daylight_through_a_10_nm_film_percent": 23, "width_of_hyperbolic_range_eV": 0.0, "absorption_of_a_small_sphere_in_water_um2_per_um3": {"400 to 700 nm": 18, "700 to 1350 nm": 5.0}, "mean_interband_ε2_from_800_to_2500_nm": 43}, "structure": {"cell": {"a": 10.874, "b": 4.74, "c": 10.307, "beta": 114.27}, "sites": [["La", "4i", 0.0799, 0, 0.3799], ["La", "4i", 0.3314, 0, 0.8091], ["Pd", "4i", 0.3514, 0, 0.125], ["Al", "4i", 0.0995, 0, 0.9538], ["Al", "4i", 0.3821, 0, 0.3855]], "relaxed_in": "r²SCAN", "starting_structure": "a calculated one from the Alexandria database"}, "ground_state": {"method": "r²SCAN", "program": "dft", "energy_above_hull_meV_per_atom": 68, "magnetic_order": "none"}, "notes_on_the_results": {"notes": ["The free electrons' plasma energy is 2.61 eV (3.1 nearly perpendicular to the bc plane, 2.4 at 6° from c and 2.2 along b). The plasmon is given for light polarised in the direction in which the crystal conducts best. That polarisation's ε₁ first rises through zero at 4.71 eV, but with an ε₂ of 5.7 that is too damped to count as a plasmon. The lowest zero that is sharp, or has little loss, is the plasmon at 12.23 eV.", "For light polarised in the direction in which the crystal conducts best, the ε₂ of the transitions between bands is already over 1 at 0.3 eV, the lowest energy that is looked at, so no onset is given. A clear window, in which it stays under 1 just above the plasmon, is looked for only where the plasmon lies under 5 eV.", "At 633 nm, by axis, ε is −6.0 + 22i nearly perpendicular to the ab plane, −3.2 + 23i at 7° from a and 0.31 + 21i along b. Depending on the polarisation, the reflectance runs from 54 to 61%, a contrast of 7 points.", "The absorption of a small sphere of it in water has no strong, clear peak between 0.5 and 5 eV, but rises to 67 μm² per μm³ by 5 eV. The sphere's plasmon needs ε₁ near −3.5 and a small ε₂.", "From 0.43 eV to 1.53 eV, ε₁ is negative for one polarisation and positive for another, and that is the widest of several such stretches. But to count as hyperbolic it has to be larger in size than ε₂ in both, and no such range is 0.05 eV wide. Within that stretch it comes nearest at 0.65 eV, where ε is −16 + 67i nearly perpendicular to the bc plane and 8.0 + 48i along b."]}, "run_times": {"this_property": ["r²SCAN single point with independent-particle optics (10 atoms, 288 k-points, 144-point k-mesh for the optics, 174 bands, k·p interpolation between the k-points): 53 s on 16 vCPUs (AMD EPYC)."]}}